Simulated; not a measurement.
{"property": "core-level binding energies and their shifts (XPS)", "molecule": "C2H4", "molecule_name": "ethylene", "structure_from": "One conformer of a single free molecule, which r²SCAN+rVV10 in our DFT code relaxed from the learned potential OrbMol's. Some such vapours are largely dimers, and some of these compounds may never have been made.", "series": ["Core levels of the C2 hydrocarbons, as free molecules, changing the order of the C–C bond"], "definition": "A binding energy is the energy that takes one electron out of that atom's core shell, with the other electrons relaxed and the nuclei held, as in the main line of an X-ray photoelectron spectrum (XPS). It counts from the vacuum level. A shift is this line less the other, so that a positive one is a higher binding energy. Its initial-state part is the change in the depth of the shell's Kohn–Sham level without a hole, and its final-state part is the rest, which is negative where the hole is better screened. Satellites, multiplets and vibrations are left out.", "method": "Plane-wave PAW DFT in VASP 6.6.1, in r²SCAN, HSE06, RPBE and PBEsol, all on that one structure, with a cutoff of 450 eV, real-space projectors, Gaussian smearing of 0.05 eV and a cube 14 Å wide, with the Coulomb kernel cut off. The PAW files are C and H. Each energy is the difference of two self-consistent total energies, with and without the hole (ΔSCF). The hole is spherical and has no spin, and the rest of the core is frozen. The runs have no spin. The electron leaves the molecule. With a hole the bands' fillings are held, with few or no empty bands, so VASP's warnings of too few bands and of their order are expected. The energy is minimised until a step gains under 3 meV, or for at most 40 steps (twice, if those still gain over 30), in PBEsol from the ground state's orbitals, and then in each other functional from the last one's. That aims at the state which grows out of the ground state, though where the hole pulls an empty level down, electrons can drift into it. Charges are Bader's, from critic2, and count the hole's own. They're only a rough guide to a shift, since a hole makes its atom's basin swell, and the border between two atoms of one element moves easily.", "scale": "The calculation gives only differences, so each functional is made to match one measured line of each element, which no shift depends on: C 1s at 290.84 eV in CH4 gas (as given by Wang and Chong, 2025).", "known_errors": "Our lab check was on free molecules. r²SCAN missed 90 measured shifts between two gases or two atoms of one by 0.14 eV on average, or 7% of their mean size (HSE06 by 0.16 eV, RPBE by 0.21 eV and PBEsol by 0.17 eV), and by 0.8 at most, and had the right sign in 86 of the 86 of 0.2 eV or more. That met our own marks. On the molecules by which we chose the PAW files, r²SCAN's shifts differed on average from those of all-electron PySCF, whose whole core relaxes, by 0.05 eV for C (1%; 10 molecules; 0.03 eV in the final-state part alone). A line also depends on its structure: bonds 0.02 Å shorter moved one molecule's Hf 4f by 0.22 eV.", "second_code": "PySCF repeated the shifts on the same structures, also with a spherical hole that has no spin, but always in the line's own shell, and with the whole core relaxed. Its r²SCAN has all electrons, scalar relativity (X2C), and Dyall's triple-zeta basis, with its core functions on the hole's atom. That missed 84 of our check's measured shifts by 0.14 eV on average, or 7%, where VASP's r²SCAN missed them by 0.13. Its CCSD(T) correlates the valence of a Hartree–Fock state, in which our own script holds the hole as a fixed potential. It has no relativity, and def2-TZVP, which is uncontracted on the hole's atom. That missed 59 of our check's measured shifts by 0.07 eV on average, or 3%, where VASP's r²SCAN missed them by 0.10.", "lines": [{"line": "C 1s", "atom": "C1", "which_is": "C bonded to 2 H and C", "atoms_like_it_with_itself": 2, "bond_lengths_ang": {"H": [1.08, 1.08], "C": [1.32]}, "binding_energy_eV": {"r²SCAN": 290.83, "HSE06": 290.85, "RPBE": 290.81, "PBEsol": 290.93}, "shifts": [{"from": "free CH4's C bonded to 4 H", "eV": {"r²SCAN": -0.01, "HSE06": 0.01, "RPBE": -0.03, "PBEsol": 0.09}, "initial-state_part_in_r²SCAN_eV": 0.6, "final-state_part_in_r²SCAN_eV": -0.61}], "that_shift_in_PySCF": {"eV": {"r²SCAN": 0.0, "CCSD(T)": 0.0}}, "in_r²SCAN": {"bader_charge_without_and_with_the_hole_e": [0.07, -1.19]}}], "agreement_of_the_functionals": {"shifts_whose_sign_they_agree_on": 0, "shifts_whose_sign_they_disagree_on": 0, "other_shifts_within_0.1_eV_of_zero_in_one_or_more": 1, "their_mean_span": "0.12 eV, where the shifts are nearly zero"}, "structure": {"about": "In Å. The atoms with lines are numbered.", "atoms": ["C1 0.00 0.00 0.00", "C 1.29 0.08 0.27", "H 1.95 0.74 -0.28", "H 1.75 -0.52 1.05", "H -0.66 -0.67 0.54", "H -0.46 0.60 -0.78"]}, "run_times": ["a molecule's ground state and core hole in PySCF, in r²SCAN (6 atoms): 10 s on 16 vCPUs (Intel Xeon).", "a molecule's ground state and core hole in PySCF, in CCSD(T) (6 atoms): 11 s on 16 vCPUs (AMD EPYC)."]}